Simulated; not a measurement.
{"formula": "Y3Au3Bi4", "space_group": "I-43d", "property": "point defect", "of": {"defect": "Fe on Y's site"}, "method": {"name": "HSE06 supercell at one k-point, with the atoms held where r²SCAN+rVV10 left them after a search in PBEsol, and corrected for its size", "program": "VASP 6.6.1, with our DFT code for the band gap and the permittivities, our DFT code for the step to the valence-band top, and pydefect 0.10.1 for the correction", "known_error": "Twelve levels of V to Ni in five semiconductors, none an oxide or halide, lay 0.2 eV too near the valence band on average and up to 0.75. Any check of this hybrid's levels against measurement, here or in the notes, used r²SCAN's step from the supercell's highest filled level to the valence-band top. None was repeated with the hybrid's own step, which is used here. That step is calculated in our DFT code, and is taken to be the same in VASP."}, "notes": ["Charges from +1 to −3 were calculated, in a supercell of 60 atoms whose images lie 10.1 Å apart. There, at one mean-value k-point, away from Γ, VASP relaxed 35 defect structures with PBEsol, and then, with r²SCAN+rVV10, the best at each charge that the defect held. A relaxation stops, often at its first step in the second functional, once it is predicted to gain under 4 meV more in the first or 8 meV in the second, and that gain is counted. One that runs out of steps may have up to 50 meV left. The size correction (after Kumagai and Oba) uses a static permittivity of 38.", "The remaining notes are on the crystal's structure and ground state.", "Without spin–orbit coupling, the gap in r²SCAN+rVV10 of a compound of Pb, Bi or Po can be far wider than the real one, as it is in PbTe and Bi₂Te₃.", "With spin–orbit coupling a gap in r²SCAN+rVV10 is usually too narrow, so it needn't be nearer the real one than the gap without."], "caution": "Some of these results are doubtful; see the notes after them.", "structure": {"cell": {"a": 10.061}, "sites": [["Y", "12a", 0.375, 0, 0.25], ["Au", "12b", 0.875, 0, 0.25], ["Bi", "16c", 0.0904, 0.0904, 0.0904]], "relaxed_in": "r²SCAN+rVV10", "starting_structure": "a calculated one from the Alexandria database"}, "values": {"host_band_gap_eV": 0.74, "stable_charges": [0, -1, -2], "further_charges_may_be_stable": true, "transition_levels": [{"charges": "0/-1", "above_valence_band_eV": null, "below_conduction_band_eV": null}, {"charges": "-1/-2", "above_valence_band_eV": 0.69, "below_conduction_band_eV": 0.05}]}, "ground_state": {"method": "r²SCAN+rVV10", "program": "our DFT code", "energy_above_hull_meV_per_atom": 0, "magnetic_order": "none"}, "notes_on_the_results": {"notes": ["VASP then ran HSE06 on four of the defect's structures and on the perfect cell, with the atoms held. Those are the states that were stable in r²SCAN or might become so, with any other spin that lay lowest in PBEsol but that neither of the two could hold, and the hybrid hasn't tested any other charge. The valence-band top is the perfect cell's highest level, moved by HSE06's own step from its k-point to the true top, and the gap of 0.7 eV is HSE06's by our DFT code. These values leave out spin–orbit coupling, which narrows the ground state's gap by 0.18 eV. The step from the perfect cell's highest filled level to the valence-band top is 0.18 eV, by two HSE06 runs in our DFT code on r²SCAN+rVV10's structures: the perfect supercell at its one k-point, and the crystal's own cell on a k-mesh. Having only one k-point shifts that level, usually downwards through the exact exchange, and counting the step from it cancels that error.", "As the Fermi level rises through the gap, the defect's charge goes from 0 to −1, then −2. (0/−1) isn't settled: at a charge of 0, a further hole may well be held like the one before it, but this method can't show by how much. (−1/−2) lies 0.69 eV above the valence-band top and 0.05 eV below the conduction-band bottom. It isn't known whether the defect can turn positive.", "At a charge of −1, with four unpaired electrons and 92% of the atoms' spin on one Fe, it has 3 Au at 2.69 to 3.03 Å, 4 Bi at 2.75 to 3.44 Å and 1 Y at 3.63 Å, where Y had 4 Au at 3.08 Å and 8 Bi at 3.41 to 3.56 Å (of which 1 Au is now 4.36 Å away and 4 Bi are now 3.78 to 4.39 Å away), and lies 1.2 Å off the site. At a charge of −2, with three unpaired electrons and 94% of the atoms' spin on one Fe, it has 4 Bi at 2.57 to 3.57 Å, 2 Au at 2.70 Å and 2 Y at 3.11 Å, where Y had 4 Au at 3.08 Å and 8 Bi at 3.41 to 3.56 Å (of which 2 Au are now 3.85 to 5.24 Å away and 4 Bi are now 4.11 to 5.18 Å away), and lies 2.1 Å off the site.", "In HSE06 some of the charge is in a band at a charge of 0, so that state is left out.", "Where Fe has a partly filled d or f shell, its levels are less sure, since its structures and spins come from semilocal functionals, and a hybrid too can misplace such a shell. That near the conduction-band bottom, and at so high a charge, (−1/−2) may not lie in the gap at all, given the error of the correction for the cell's size.", "These further numbers aren't settled. A state at a charge of 0 isn't counted, since some of the charge is in a band. If it is counted, then by HSE06's own states, at 0, −1, −2 and −3, (0/−1) lies 0.06 eV inside the valence band. The energy of so spread a hole depends on the cell. At its one k-point, the perfect crystal's highest filled level lies 0.18 eV below the valence-band top, and the hole gains up to 0.09 eV by exchange with itself.", "At a charge of −2 it has moved so far that it is really an interstitial beside a vacancy. Only the nearest neighbours are listed, so longer bonds may be left out.", "The remaining notes are on the crystal's structure and ground state.", "The ground state's band edges weren't searched for again with spin–orbit coupling, so its gap with that may be too wide."]}, "run_times": {"this_property": ["Our DFT code, r²SCAN single point, 2 runs (20 atoms): 17 s (3×3×3 k-mesh) and 31 s (5×5×5 k-mesh) on 4 vCPUs (AMD EPYC).", "Our DFT code, r²SCAN single point with band energies, 3 runs (20 atoms, 4×4×4 k-mesh): from 13 s (bands at 20 k-points) to 18 s (bands at 19 k-points) on 16 vCPUs (AMD EPYC), summing to 47 s.", "Our DFT code, r²SCAN single point with band energies (20 atoms, 32 k-points, bands at 4 k-points): 23 s on 4 vCPUs (AMD EPYC).", "Our DFT code, HSE06 single point with band energies (20 atoms, 3×3×3 k-mesh, bands at 3 k-points): 2.8 min on 16 vCPUs (AMD EPYC).", "Our DFT code, r²SCAN DFPT Γ-point phonons, permittivity and Born charges with their ground state (20 atoms, 5×5×5 k-mesh, further k-points of its own for the field's response): 4.3 min on 16 vCPUs (AMD EPYC).", "pydefect, finite-size charge corrections, 35 runs: 2 to 4 s each on 4 vCPUs, summing to 86 s.", "Our DFT code, HSE06 single point of the perfect supercell for the step to the valence-band top (60 atoms, 1 k-point): 16 s on 16 vCPUs (Intel Xeon).", "Our DFT code, HSE06 single point with band edges for the step to the valence-band top (20 atoms, 64 k-points): 46 s on 16 vCPUs (Intel Xeon).", "Its runs, timed or not, include those on the perfect crystal, and the semilocal search for the defect's structures."]}}